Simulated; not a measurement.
{"formula": "KCuHgF6", "space_group": "P312", "property": "effective masses", "method": {"name": "r²SCAN without spin–orbit coupling or phonons, as the bare bands' conductivity masses, averaged over each edge's carriers at 300 K", "program": "The DFT code and BoltzTraP2 26.3.1"}, "notes": ["A carrier's mass is the harmonic mean over directions.", "The distance to the next band is the least at one k-point, among the states within 0.1 eV of the edge.", "A density-of-states mass is that of one band with both spins which would hold as many carriers.", "Spin–orbit coupling on its heavy atoms can change the masses markedly.", "The moments are held in their order, which a real crystal may have lost at 300 K. Another order, even of nearly the same energy, can halve or double a heavy mass.", "Values are capped at 50 mₑ. A heavier mass is only rough, and the interpolation's noise can make it far too light.", "Coordinates of k are in the reciprocal axes of the conventional cell.", "The remaining notes are on the crystal's structure and ground state.", "r²SCAN can choose the wrong magnetic order, or give one to a crystal that really has none."], "caution": "Some of these results are doubtful; see the notes after them.", "values": {"electron_mass_mₑ": 15, "electron_masses_by_direction_mₑ": {"in the ab plane": 13, "along c": 22}, "electron_density_of_states_mass_mₑ": 10, "effective_density_of_conduction_states_at_300_K_per_cm3": 8.2e+20, "conduction_bottom_at": "near k = (0.34, 0.32, 0.22)", "distance_to_the_next_conduction_band_of_its_spin_eV": 0.02, "distance_to_the_conduction_bottom_of_the_other_spin_eV": 1.97, "hole_mass_mₑ": 16, "hole_masses_by_direction_mₑ": {"in the ab plane": 11, "along c": "over 50"}, "hole_density_of_states_mass_mₑ": 12, "effective_density_of_valence_states_at_300_K_per_cm3": 1.1e+21, "valence_top_at": "near k = (0.66, −0.33, 0.11)", "distance_to_the_next_valence_band_of_its_spin_eV": 0.0, "distance_to_the_valence_top_of_the_other_spin_eV": 0.07}, "structure": {"cell": {"a": 5.67, "c": 5.396}, "sites": [["K", "1a", 0, 0, 0], ["Cu", "1d", "1/3", "2/3", 0.5], ["Hg", "1f", "2/3", "1/3", 0.5], ["F", "6l", 0.053, 0.3963, 0.3012]], "relaxed_in": "r²SCAN", "starting_structure": "a calculated one from the Alexandria database"}, "ground_state": {"method": "r²SCAN", "program": "dft", "energy_above_hull_meV_per_atom": 21, "magnetic_order": "ferromagnetic", "kind_of_order_is_decided_in_this_method": false}, "notes_on_the_results": {"notes": ["Holes, whose edge lies at a point near k = (0.66, −0.33, 0.11): 10.8 mₑ in the ab plane and 170 along c, with a harmonic mean of 15.7. Their density-of-states mass, that of one band with both spins which would hold as many carriers as all their valleys do, is 12.4 mₑ. At the edge's own wavevector, the next band of its spin lies 0.36 eV lower. Among the states within 0.1 eV of the edge, that vertical distance falls to zero. The other spin's edge lies about 0.07 eV lower.", "HSE06 puts the valence top near k = (0, 0, 0.31), so the holes' masses may differ from these.", "The gap of these bands, 1.83 eV, is well under HSE06's, 3.45, but HSE06 can overstate the gaps of such compounds, so either may be the nearer.", "The remaining notes are on the crystal's structure and ground state.", "The magnetic order is undecided, since the lowest states are too close to rank with confidence.", "The gap depends on the order: in r²SCAN and on the same k-points, another state, with opposed spins and no net moment, has a gap that is 0.09 eV wider.", "Without a U, the gap in r²SCAN of a compound with moments on an open d shell can be several times too narrow."], "on_the_method": {"known_error": "We have no test on magnets or on bands as narrow as its electrons' and holes', whose masses depend strongly on the functional, and whose real carriers often hop as small polarons."}}, "run_times": {"this_property": ["r²SCAN single point with band energies, 4 runs (9 atoms, 324 k-points, spin-polarised): from 13 s (bands at 153 k-points) to 59 s (bands at 320 k-points) on 16 vCPUs, summing to 2.0 min.", "r²SCAN single point with band energies (9 atoms, 324 k-points, bands at 2 k-points, spin-polarised): 30 s on 4 vCPUs (Intel Xeon).", "BoltzTraP2, band interpolation and Boltzmann transport (9 atoms, 7 bands, 182 irreducible k-points): 5 s on 4 vCPUs (AMD EPYC).", "Together these used 35 vCPU-minutes."]}}